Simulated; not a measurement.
{"title": "Li dissolved in Mo₃Al", "series": ["Guests in Mo₃Al, on the Al site", "Guests in Mo₃Al, on the Mo site", "Li in intermetallic compounds, on a host atom's site"], "method": "Plane-wave PAW DFT in our DFT code, in a neutral periodic cell of the ideal crystal, of fixed size, at 0 K, with no zero-point energy or spin–orbit coupling. The learned potential PET-MAD-S 1.6 proposed starting structures, and gives none of the values. r²SCAN relaxed them with quicker settings: a 2×2×2 k-mesh, a smearing of 0.2 eV, coarser grids, larger cores for a host's late metals, and plane waves that fade out around 390 eV. r²SCAN's energies are single points at those structures, on a 5×5×5 mesh (interpolated from a coarser one) with that cutoff at 450 eV and a search for lower electronic and magnetic states, and are extrapolated from a smearing of 0.1 eV to none. PBEsol, RPBE and optB86b-vdW gave single points on the coarse mesh, with spin only where r²SCAN has moments and with those structures stretched to each one's own lattice, and take r²SCAN's correction for the mesh.", "definitions": "A solution energy is that of putting one guest atom in the crystal, and is positive where that costs energy. The guest comes from body-centred cubic Li. A removed host atom goes to a reservoir at either of two limits. Each is where the host meets that pure element (body-centred cubic Mo; face-centred cubic Al) or, if that comes first, where the other element's vacancies cost nothing. Each method has its own limits, which are named as in r²SCAN. These are outer bounds, which ignore antisites, the host's other compounds and any that the guest would form. A relaxation volume is by how much the defect would swell a free crystal, from the cell's pressure. The strain energy is roughly what that swelling would take off the solution energy, and hasn't been taken off. A route's highest saddle includes the making of any vacancy, and so is its activation energy in equilibrium, along its easiest direction. Routes and sites that aren't listed aren't compared, and may be lower.", "known_errors": "These solution energies haven't been checked against measurements. In compounds, activation energies were on average 51% off the measured ones, and 9 of 10 were too high. That misses our mark for the values. In tests, a final mesh 1.6 times as dense moved 9 solution energies by 0.03 eV on average (0.9% of their size, and 0.06 eV at most). Cells of twice the size moved 15 solution energies by 0.05 eV on average (1.4% of their size, and 0.19 eV at most). VASP in our DFT code's place moved 9 solution energies by 0.01 eV on average (0.3% of their size, and 0.03 eV at most).", "doubts": ["Some of these results are doubtful; see the notes after them."], "host": {"name": "Mo₃Al", "structure": "Cr₃Si type (A15)", "space_group": "Pm-3n (223)", "r²SCAN lattice constants, Å": [4.947, 4.947, 4.947], "r²SCAN bulk modulus, GPa": 235, "supercell": "128 sites, at least 13.99 Å from their images", "formation energy, eV per atom": {"r²SCAN": -0.26, "PBEsol": -0.24, "RPBE": -0.23, "optB86b-vdW": -0.23}, "r²SCAN mean Bader charges, e": {"Mo": -0.39, "Al": 1.18}, "r²SCAN chemical potentials, in eV from the pure elements'": {"Mo-rich": {"Mo": 0.0, "Al": -1.03}, "Al-rich": {"Mo": -0.34, "Al": 0.0}}}, "sites": {"on the Mo site": {"solution energy, eV": {"against pure Mo": {"r²SCAN": 1.88, "PBEsol": 1.84, "RPBE": 1.69, "optB86b-vdW": 1.75}, "Mo-rich": {"r²SCAN": 1.88, "PBEsol": 1.84, "RPBE": 1.69, "optB86b-vdW": 1.75}, "Al-rich": {"r²SCAN": 1.54, "PBEsol": 1.52, "RPBE": 1.38, "optB86b-vdW": 1.45}}, "agreement": "r²SCAN, PBEsol, RPBE and optB86b-vdW put its value against pure Mo from 1.69 to 1.88 eV, a spread of 10% of r²SCAN's value.", "in r²SCAN": {"guest's nearest atoms' distances, Å": {"Mo": [2.5, 2.51, 3.05, 3.05, 3.05, 3.05, 3.05, 3.06, 3.06, 3.06], "Al": [2.71, 2.71, 2.72, 2.72]}, "guest's Bader charge, e": 0.83, "guest's Bader volume, Å³": 3.0, "guest's moment, μB": 0.0, "relaxation volume, Å³": -0.6, "those distances in the perfect crystal, Å": {"Mo": [2.47, 2.47, 3.03, 3.03, 3.03, 3.03, 3.03, 3.03, 3.03, 3.03], "Al": [2.77, 2.77, 2.77, 2.77]}, "guest's distance from the site, Å": 0.0, "largest move of a host atom, Å": 0.05, "strain energy of the fixed cell, eV": 0.0, "atoms around the guest (x y z from it, Å)": "Mo 2.50 0.00 0.00; Mo -2.51 0.00 0.00; Al 1.21 2.43 0.00; Al -1.21 0.00 -2.43; Al -1.21 0.00 2.43; Al 1.21 -2.43 0.00; Mo 1.27 1.23 -2.49; Mo -1.27 2.49 -1.23; Mo -1.27 2.49 1.24; Mo 1.27 -1.24 -2.49; Mo 1.27 -1.24 2.49; Mo 1.27 1.23 2.49; Mo -1.27 -2.49 1.24; Mo -1.27 -2.49 -1.23"}}, "on the Al site": {"solution energy, eV": {"against pure Al": {"r²SCAN": 2.17, "PBEsol": 2.03, "RPBE": 1.96, "optB86b-vdW": 1.97}, "Mo-rich": {"r²SCAN": 1.14, "PBEsol": 1.08, "RPBE": 1.04, "optB86b-vdW": 1.06}, "Al-rich": {"r²SCAN": 2.17, "PBEsol": 2.03, "RPBE": 1.96, "optB86b-vdW": 1.97}}, "agreement": "r²SCAN, PBEsol, RPBE and optB86b-vdW put its value against pure Al from 1.96 to 2.17 eV, a spread of 10% of r²SCAN's value.", "in r²SCAN": {"guest's nearest atoms' distances, Å": {"Mo": [2.75, 2.75, 2.75, 2.75, 2.75, 2.75, 2.75, 2.75, 2.75, 2.75, 2.75, 2.75]}, "guest's Bader charge, e": 0.81, "guest's Bader volume, Å³": 2.8, "guest's moment, μB": 0.0, "relaxation volume, Å³": -2.2, "those distances in the perfect crystal, Å": {"Mo": [2.77, 2.77, 2.77, 2.77, 2.77, 2.77, 2.77, 2.77, 2.77, 2.77, 2.77, 2.77]}, "guest's distance from the site, Å": 0.0, "largest move of a host atom, Å": 0.02, "strain energy of the fixed cell, eV": 0.0, "atoms around the guest (x y z from it, Å)": "Mo 2.46 1.23 0.00; Mo 0.00 2.46 -1.23; Mo 0.00 2.46 1.23; Mo 1.23 0.00 -2.46; Mo 1.23 0.00 2.46; Mo -1.23 0.00 2.46; Mo -2.46 -1.23 0.00; Mo 0.00 -2.46 1.23; Mo 2.46 -1.23 0.00; Mo -1.23 0.00 -2.46; Mo -2.46 1.23 0.00; Mo 0.00 -2.46 -1.23"}}}, "compared": {"Mo-rich": {"lowest of these sites": {"r²SCAN": "Al site", "PBEsol": "Al site", "RPBE": "Al site", "optB86b-vdW": "Al site"}, "each route's highest saddle over the guest on its lowest site, eV": {"by Mo vacancies": {"r²SCAN": 6.76, "PBEsol": 6.75, "RPBE": 6.17, "optB86b-vdW": 6.43}}}, "Al-rich": {"lowest of these sites": {"r²SCAN": "Mo site", "PBEsol": "Mo site", "RPBE": "Mo site", "optB86b-vdW": "Mo site"}, "each route's highest saddle over the guest on its lowest site, eV": {"by Mo vacancies": {"r²SCAN": 5.67, "PBEsol": 5.68, "RPBE": 5.21, "optB86b-vdW": 5.44}}}}, "notes_on_the_results": {"doubts": ["The route by Mo vacancies has doubts, which its own record lists."]}, "run_times": ["r²SCAN relaxation of the perfect supercell, in our DFT code (128 atoms): 73 s on 16 vCPUs (AMD EPYC).", "r²SCAN single points at the full cutoff, on the fine mesh with a search for lower electronic states, and on the coarse mesh, in our DFT code, 3 runs (128 atoms): 38 to 48 s each on one H100.", "single points in PBEsol, RPBE, optB86b-vdW, in our DFT code, 3 runs (128 atoms): 12 to 18 s each on one H100.", "relaxations of a reference crystal or molecule in each functional, in our DFT code, 8 runs (1 to 8 atoms): 5 to 21 s each on 8 vCPUs (AMD EPYC, Intel Xeon).", "a search for single sites' forms with the learned potential PET-MAD-S 1.6, which only proposes structures, 2 runs (128 atoms): 129 to 150 s each on 4 vCPUs (AMD EPYC).", "r²SCAN relaxations of one site, in our DFT code, 2 runs (128 atoms): 134 to 142 s each on 8 vCPUs (AMD EPYC 9755)."]}